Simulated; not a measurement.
{"formula": "La2GaSi", "space_group": "P2_1/m", "property": "magnetic ground state among collinear orders", "method": {"name": "r²SCAN", "program": "dft", "known_error": "On metals with no moment on V to Ni or in an f shell in our tests, it told rightly whether a magnet has a net moment or is an antiferromagnet in 4 of 7, gave moments to 7 of 18 that have no magnetic order, and made weak magnets' moments several times too large. Its competing phases and elements may have used any of our builds. Put on one zero, their energies agreed within 0.13 meV per atom in nine of ten, but about one magnetic run in fifty ended in another state."}, "notes": ["The moments are spins alone, and a site's is that within a sphere whose radius is about 0.4 of its atom's shortest bond.", "A label such as La1 counts that element's sites, in the structure's order.", "r²SCAN can give a metal moments that are too large, or that the real one lacks, and can choose the wrong order."], "caution": "Some of these results are doubtful; see the notes after them.", "structure": {"cell": {"a": 6.175, "b": 4.139, "c": 8.925, "beta": 108.34}, "sites": [["La", "2e", 0.2073, 0.25, 0.4286], ["La", "2e", 0.7175, 0.25, 0.929], ["Ga", "2e", 0.6467, 0.25, 0.2815], ["Si", "2e", 0.1533, 0.25, 0.7849]], "relaxed_in": "r²SCAN", "starting_structure": "a calculated one from the Alexandria database"}, "values": {"magnetic_order": "antiferromagnetic", "kind_of_order_is_decided_in_this_method": true, "net_moment_μB_per_formula_unit": 0.0, "site_moments_μB": {"La1": [0.18, -0.18], "La2": [0.07, -0.07]}, "list_of_orders": [{"order": "the ground state's order", "energy_meV_per_magnetic_atom": -1.5}, {"order": "another order", "energy_meV_per_magnetic_atom": -1.3}, {"order": "parallel spins", "energy_meV_per_magnetic_atom": 0}, {"order": "parallel spins (0.1 μB on La)", "energy_meV_per_magnetic_atom": 4.3}]}, "ground_state": {"method": "r²SCAN", "program": "dft", "energy_above_hull_meV_per_atom": 0}, "notes_on_the_results": {"notes": ["By their coarse meshes of k-points, the list's energies can be several meV off.", "Spins are parallel out to 7.43 Å, and opposed in all of the La1–La1 pairs at 7.55 Å and in none at 8.28 Å. The spins form (001) layers 1.2 to 7.3 Å apart, two up and two down.", "This is the lowest state found from 27 collinear starts. The list's distances and energies, per magnetic atom, are from rougher runs with fewer k-points, on the structure relaxed from parallel spins. With the two compared states relaxed and with the full k-points, this state lies 5.0 meV per magnetic atom below parallel spins. The list leaves out the state without moments, which lies at +60. The atoms that count as magnetic here are half of the La."]}}